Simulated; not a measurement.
{"formula": "Ca2ZrTiO6", "space_group": "P2_1/c", "property": "quasiparticle band gap", "method": {"name": "G₀W₀ from r²SCAN with the DFT code's correction for the incomplete basis, without phonons or spin–orbit coupling, but for the values that name the coupling", "program": "The DFT code, with the basis correction from", "known_error": "In our tests on 28 compounds of Ti, V or Cr, G₀W₀ from r²SCAN with the basis correction and the self-energy's diagonal alone missed 9 measured band gaps by 0.3 eV on average (by 6% in the median) and by 0.9 at worst, and was too wide in 7 and too narrow in 2. It lay from 0.27 eV below to 2.61 eV above the 19 measured optical gaps, which excitons can lower, and differed from them by 32% in the median. Spin–orbit coupling was included in 24 of those tests."}, "notes": ["For the gap with spin–orbit coupling, each band edge is moved as the coupling moves it in r²SCAN.", "Excitons absorb light below this gap: by some tens of meV in a covalent semiconductor, by up to several tenths of an eV in an oxide, and by 1 to 4 eV where molecular ions or separate groups, such as NO₂⁻ or VO₄³⁻, hold them."], "values": {"band_gap_eV": 4.88, "gap_type": "direct", "valence_top_at": "Γ", "conduction_bottom_at": "Γ", "least_direct_gap_eV": 4.88, "numerical_error_eV": 0.25, "quasiparticle_weight_at_valence_top": 0.76, "quasiparticle_weight_at_conduction_bottom": 0.76, "gap_between_the_same_states_in_r²SCAN_eV": 3.44, "gap_between_the_same_states_with_bare_exchange_eV": 15.4, "band_gap_with_spin_orbit_eV": 4.87, "least_direct_gap_with_spin_orbit_eV": 4.87}, "structure": {"cell": {"a": 5.47, "b": 5.62, "c": 9.523, "beta": 124.81}, "sites": [["Ca", "4e", 0.2623, 0.0491, 0.7501], ["Zr", "2a", 0, 0, 0], ["Ti", "2d", 0.5, 0, 0.5], ["O", "4e", 0.1645, 0.0303, 0.2582], ["O", "4e", 0.2601, 0.6975, 0.0487], ["O", "4e", 0.3556, 0.2119, 0.0503]], "relaxed_in": "r²SCAN", "starting_structure": "a calculated one from the Alexandria database"}, "ground_state": {"method": "r²SCAN", "program": "dft", "energy_above_hull_meV_per_atom": 13, "band_gap_eV": 3.44, "magnetic_order": "none"}, "notes_on_the_results": {"notes": ["On 32 k-points, with the screening and the empty bands cut off at 100 eV, G₀W₀'s gap is an unconverged 4.83 eV between the final edge states. Extrapolating the mesh, from 16 and 32 points, changes that by +0.01 eV. The DFT code's own correction for the incomplete basis, taken from two further runs on that finer mesh, one without it and one with it and with the program's own choice of bands and screening cutoff, changes it by +0.04 eV. The numerical error is about ±0.25 eV, mostly from the basis. The basis's share of that error isn't measured for this crystal, but is taken as 40% of the correction, and at least 0.25 eV.", "The compact d levels of Ti converge very slowly with the basis in GW, so where they form a band edge, the gap rests on the DFT code's correction for that basis, and may be off by a few tenths of an eV. Its accuracy isn't established for Ti, where the error may be larger.", "Spin–orbit coupling changes r²SCAN's gap by under 0.02 eV.", "As is usual, this G₀W₀ takes only the self-energy's diagonal, and linearises the quasiparticle equation. The weights Z are from the runs without the basis correction.", "The DFT code gives the quasiparticle levels and their correction for the basis, and our own scripts extrapolate them in k-points and interpolate them onto a denser mesh of k-points."]}, "run_times": {"this_property": ["G₀W₀@r²SCAN quasiparticle energies with their ground state, 2 runs (20 atoms, 626 bands, 100 eV screening cutoff): 34 s (16 k-points) and 99 s (32 k-points) on 16 vCPUs (Intel Xeon).", "r²SCAN single point with band energies (20 atoms, 36 k-points, bands at 9 k-points): 12 s on 4 vCPUs (Intel Xeon).", "G₀W₀@r²SCAN quasiparticle energies without the basis correction, with their ground state (20 atoms, 32 k-points, 626 bands, 100 eV screening cutoff): 2.2 min on 4 vCPUs (Intel Xeon).", "G₀W₀@r²SCAN quasiparticle energies with the basis correction, with their ground state (20 atoms, 32 k-points, 439 bands, 100 eV screening cutoff): 2.6 min on 4 vCPUs (Intel Xeon).", "r²SCAN+SOC single point with band energies (20 atoms, 36 k-points, with a search for the band edges over many further k-points): 16 s on 16 vCPUs (Intel Xeon).", "Together these used 60 vCPU-minutes."]}}